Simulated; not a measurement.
{"formula": "TmNiGe2", "space_group": "Cmcm", "property": "surface energy and work function", "of": {"face": "(1 3 1)", "termination": "Ni, with Ge at 0.39 Å beneath it as cut"}, "method": {"name": "r²SCAN on a slab", "program": "our DFT code", "known_error": "In our r²SCAN tests, work functions were 0.2 eV too low on average and up to 0.7 (37 faces of 16 crystals), and five elements' mean surface energies within 21% of measurement; compounds' are untested."}, "notes": ["The slab has no spin, so any moment that Ni would take up at the face is left out.", "The surface stress is rough: in our test on one face of a metal, it went from 0.8 to 1.9 N/m with the mesh and the thickness.", "The cut breaks 18.6 Tm–Ge (3.07 to 3.20 Å), 7.4 Ni–Ge (2.36 to 2.37 Å), 7.4 Tm–Ni (3.08 Å) and 1.9 Ge–Ge (2.46 Å) bonds per nm², for the two new faces together.", "The slab is bare and stoichiometric. A learned potential (PET-OMat) chose its cut and starting positions, from which r²SCAN relaxed it. A reconstruction may have been missed, and no other thickness was tried.", "The remaining notes are on the crystal's structure and ground state.", "A real form can lie above another if it is made at high pressure or temperature. DFT can also misrank two forms, as r²SCAN puts rutile above anatase, and hcp Co above bcc.", "Tm is calculated as trivalent, with its 4f electrons held in the core, so their moment and levels are left out. Its PAW file is pslibrary's, regenerated with an added f projector that was set by agreement with VASP."], "caution": "The crystal's structure or ground state is in some doubt; see the notes after the results.", "structure": {"cell": {"a": 3.995, "b": 16.76, "c": 4.079}, "sites": [["Tm", "4c", 0, 0.108, 0.25], ["Ni", "4c", 0, 0.3237, 0.25], ["Ge", "4c", 0, 0.4589, 0.25], ["Ge", "4c", 0, 0.7485, 0.25]], "relaxed_in": "r²SCAN", "starting_structure": "a calculated one from the Materials Project", "slab": {"atoms": 40, "thickness_A": 12.7, "surface_cell": {"a": 5.71, "b": 9.53, "gamma": 99.2}}}, "values": {"surface_energy_J_per_m2": 1.03, "work_function_eV": 4.18, "tensile_surface_stress_averaged_over_directions_N_per_m": 1.8, "outer_atoms_move_out_from_slab_middle_A": {"Ni": -0.37}}, "ground_state": {"method": "r²SCAN", "program": "our DFT code", "energy_above_hull_meV_per_atom": 14, "magnetic_order_without_4f_moments": "none"}, "notes_on_the_results": {"notes": ["The remaining notes are on the crystal's structure and ground state.", "The crystal lies 14 meV per atom above another structure of this formula, one from the Materials Project in space group Immm."]}, "run_times": {"this_property": ["The learned potential PET-OMat, first guess at the structure, which DFT may not use (8 atoms): 8 s on 4 vCPUs (AMD EPYC).", "The learned potential PET-OMat, screening and relaxations of candidate slabs, 3 runs (at most 112 atoms): from 22 s (1 face) to 3.2 min (14 faces) on 16 vCPUs (AMD EPYC), summing to 4.0 min.", "Our DFT code, r²SCAN relaxation in a fixed cell, 3 runs (cell with vacuum): from 16 s (16 atoms, 90 k-points, 4 steps) to 89 s (40 atoms, 28 k-points, 6 steps) on 16 vCPUs (AMD EPYC), summing to 2.8 min.", "Our DFT code, r²SCAN single point, 6 runs: from 22 s (16 atoms, 196 k-points, cell with vacuum) to 2.4 min (40 atoms, 60 k-points, cell with vacuum) on 16 vCPUs (AMD EPYC), summing to 5.3 min.", "Together these used 3.2 vCPU-hours.", "These runs were for 3 cuts of its faces together."]}}